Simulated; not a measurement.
{"material": "amorphous Al₉₅Si₅ oxynitride with 23% N", "family": "amorphous high-κ oxides", "design": {"base": "Al", "second": "Si", "second_percent": 5, "third": null, "third_percent": 0, "fourth": null, "fourth_percent": 0, "nitrogen": 23}, "nominal_atomic_percent": {"Al": 40.12, "N": 13.29, "O": 44.48, "Si": 2.11}, "method": "One cell of this glass, which learned potentials quenched from the melt and DFT then relaxed. One cell's values scatter about the glass's. Springs kept the hot anions from pairing. So fast a quench leaves more disorder than a real glass has, and the composition may really crystallise or unmix. VASP then calculated the cells in r²SCAN+rVV10 at one k-point, without spin. A cell counts as relaxed if no force is over 0.15 eV/Å. A learned potential proposes how the ions follow a strain or a field, and directions in which it slides are pinned. That can leave one cell's modulus a fifth too high. The moduli are Voigt's averages, an upper bound. Neighbours are counted within 1.32 times the cation's usual distance to its three nearest anions, and their means are over the cations. The mean bond length averages each kind of bond's median. The formation energy is from the elements' crystals and molecules, whose runs had their own cutoff and k-meshes, with no correction. The electrons' responses are plain r²SCAN's. The spectrum is of independent electrons on a finer mesh, with the empty bands raised by HSE06's shift. Tauc's line is fitted where α is 30,000 to 200,000 per cm, and no gap is given where it ends well below the cells' lowest transitions. The index is at 633 nm, from ε∞ in a finite field, with that spectrum's dispersion.", "check_against_measurements": {"summary": "Against measurements on dense films and bulk glasses of oxides and oxynitrides, this method's mean error, and its root-mean-square error in a change, were: density 1% low and 5% (45 cases); Young's modulus 18% low and 21% (29 cases); index 1% high and 3% (34 cases); dielectric constant κ 3% low and 37% (76 cases); Tauc gap 13% low and 23% (31 cases, and 1 with no value). Over amorphous materials of all sorts, they were 1% high and 2% for 50 bond lengths, and 1% high and 13% for 53 coordination numbers. No formation energy or thermal conductivity was compared.", "properties": {"density": {"bar": "met", "least_change_taken_as_resolved": "12%"}, "Young's modulus": {"bar": "missed, with an error in a change of 21% (23% among films), against a bar of 11% and 64% for predicting no change", "least_change_taken_as_resolved": "26%"}, "refractive index": {"bar": "missed, with an error in a change of 4.1% among films, against a bar of 3.5% and 19% for predicting no change", "least_change_taken_as_resolved": "7%"}, "dielectric constant κ": {"bar": "missed, with an error in a change of 37% (45% among films), against a bar of 15% and 90% for predicting no change", "least_change_taken_as_resolved": "57%"}, "Tauc gap": {"bar": "missed, with an error in a change of 23%, against a bar of 9% and 39% for predicting no change", "least_change_taken_as_resolved": "26%"}, "mean bond length": {"bar": "missed, with an error in a change of 2.7% among films, against a bar of 2% and 22% for predicting no change", "least_change_taken_as_resolved": "4%"}, "mean coordination number": {"bar": "missed, with an error in a change of 13% (15% among films), against a bar of 10% and 69% for predicting no change", "least_change_taken_as_resolved": "17%"}}}, "atoms_in_the_cell": {"Al": 39, "N": 13, "O": 43, "Si": 2}, "density_g_per_cm3": 3.145, "youngs_modulus_gpa": 203.152, "mean_coordination": 4.439, "mean_bond_length_angstrom": 1.819, "formation_energy_ev_per_atom": -2.76, "bulk_modulus_gpa": 137.88, "shear_modulus_gpa": 80.974, "failures": [], "structure_from_the_learned_potential": {"cubic_cell_side_angstrom": 10.15, "positions_angstrom": {"Al": [[8.706, 2.151, 7.791], [1.578, 9.067, 0.366], [1.688, 5.58, 6.802], [0.317, 6.928, 8.805], [1.932, 0.324, 2.86], [4.906, 9.594, 0.686], [0.247, 4.23, 9.527], [10.119, 0.081, 8.899], [6.577, 1.784, 5.505], [7.892, 3.975, 5.918], [5.056, 2.61, 1.14], [3.056, 4.319, 9.023], [7.088, 9.545, 8.93], [6.635, 5.397, 2.098], [5.327, 3.781, 4.053], [5.306, 9.242, 6.466], [0.739, 3.563, 5.267], [1.686, 2.061, 7.346], [7.192, 6.868, 6.878], [4.901, 0.213, 3.579], [6.67, 8.152, 2.016], [7.582, 6.451, 9.509], [3.924, 3.253, 6.447], [3.502, 7.958, 2.911], [8.499, 2.404, 3.591], [8.317, 6.711, 4.293], [6.209, 3.741, 8.397], [2.792, 5.552, 4.04], [9.496, 5.548, 1.549], [9.152, 0.023, 2.024], [7.736, 9.572, 4.654], [3.638, 4.888, 1.551], [2.525, 1.757, 0.071], [0.124, 0.624, 5.116], [1.233, 3.253, 2.403], [3.704, 0.104, 8.404], [2.578, 8.99, 5.455], [8.008, 2.928, 0.635], [3.331, 7.122, 9.058]], "N": [[1.891, 0.25, 9.309], [8.376, 8.108, 5.663], [3.235, 6.456, 7.332], [9.318, 6.024, 9.899], [7.075, 2.753, 7.102], [5.249, 4.268, 2.232], [4.984, 8.872, 2.392], [4.314, 4.98, 5.18], [6.012, 10.12, 5.043], [7.137, 3.33, 4.348], [3.285, 7.449, 4.715], [8.494, 1.071, 4.946], [0.825, 9.195, 5.695]], "O": [[1.652, 2.955, 9.104], [9.881, 8.625, 8.136], [4.84, 2.422, 5.184], [1.329, 1.877, 5.418], [3.393, 1.65, 7.44], [3.493, 3.328, 0.481], [0.254, 0.277, 3.286], [3.676, 5.679, 10.037], [5.588, 7.434, 6.314], [5.198, 1.53, 2.5], [0.104, 1.289, 7.549], [4.083, 8.652, 9.55], [4.262, 1.008, 0.07], [0.238, 6.688, 6.955], [1.333, 5.255, 5.03], [1.841, 1.704, 1.761], [5.696, 10.04, 7.98], [2.167, 3.746, 6.717], [7.791, 5.685, 5.689], [7.389, 7.849, 8.403], [9.979, 9.595, 0.576], [1.694, 7.553, 9.692], [6.384, 2.967, 10.067], [8.066, 4.417, 1.627], [7.96, 9.143, 2.872], [6.898, 5.409, 8.233], [3.593, 9.298, 6.831], [3.131, 6.344, 2.412], [9.539, 3.602, 6.444], [2.284, 8.995, 1.966], [6.834, 6.735, 3.29], [8.334, 0.616, 8.808], [1.345, 5.267, 8.604], [2.627, 4.062, 2.987], [8.479, 1.718, 1.872], [9.483, 6.369, 3.051], [6.68, 6.696, 0.846], [0.585, 4.283, 1.144], [6.668, 9.369, 0.481], [3.14, 0.024, 4.11], [10.11, 3.232, 3.629], [4.5, 3.884, 8.039], [9.022, 3.122, 9.339]], "Si": [[9.912, 8.219, 6.491], [4.185, 6.542, 5.927]]}}, "structure_relaxed_by_dft": {"cubic_cell_side_angstrom": 10.147, "positions_angstrom": {"Al": [[8.707, 2.157, 7.79], [1.577, 9.063, 0.36], [1.681, 5.574, 6.806], [0.319, 6.921, 8.802], [1.924, 0.324, 2.855], [4.907, 9.599, 0.688], [0.253, 4.227, 9.525], [10.119, 0.087, 8.893], [6.58, 1.784, 5.496], [7.894, 3.975, 5.919], [5.055, 2.619, 1.144], [3.056, 4.314, 9.028], [7.089, 9.54, 8.93], [6.638, 5.396, 2.102], [5.327, 3.79, 4.059], [5.303, 9.241, 6.466], [0.745, 3.563, 5.269], [1.688, 2.057, 7.346], [7.193, 6.866, 6.875], [4.892, 0.208, 3.572], [6.665, 8.147, 2.018], [7.576, 6.449, 9.506], [3.922, 3.254, 6.446], [3.487, 7.956, 2.902], [8.502, 2.404, 3.594], [8.322, 6.706, 4.294], [6.206, 3.734, 8.394], [2.79, 5.553, 4.04], [9.499, 5.546, 1.549], [9.143, 0.023, 2.015], [7.728, 9.567, 4.645], [3.636, 4.89, 1.553], [2.528, 1.755, 0.063], [0.121, 0.624, 5.11], [1.238, 3.254, 2.402], [3.712, 0.11, 8.406], [2.575, 8.99, 5.454], [8.004, 2.927, 0.636], [3.328, 7.124, 9.056]], "N": [[1.89, 0.249, 9.298], [8.363, 8.106, 5.666], [3.226, 6.468, 7.328], [9.314, 6.016, 9.894], [7.073, 2.751, 7.101], [5.249, 4.266, 2.233], [4.978, 8.859, 2.39], [4.311, 4.981, 5.186], [6.005, 10.115, 5.036], [7.137, 3.327, 4.349], [3.294, 7.451, 4.711], [8.487, 1.065, 4.948], [0.816, 9.181, 5.678]], "O": [[1.655, 2.952, 9.101], [9.886, 8.624, 8.131], [4.841, 2.426, 5.182], [1.332, 1.872, 5.422], [3.398, 1.656, 7.443], [3.495, 3.329, 0.485], [0.245, 0.28, 3.278], [3.668, 5.68, 10.036], [5.587, 7.432, 6.318], [5.192, 1.51, 2.476], [0.106, 1.291, 7.546], [4.083, 8.654, 9.549], [4.26, 1.008, 0.057], [0.225, 6.676, 6.953], [1.335, 5.258, 5.032], [1.842, 1.705, 1.756], [5.697, 10.036, 7.98], [2.163, 3.744, 6.714], [7.797, 5.683, 5.693], [7.394, 7.846, 8.397], [9.976, 9.596, 0.571], [1.693, 7.552, 9.683], [6.38, 2.972, 10.064], [8.069, 4.416, 1.629], [7.954, 9.142, 2.868], [6.888, 5.405, 8.236], [3.588, 9.306, 6.829], [3.111, 6.341, 2.41], [9.539, 3.596, 6.449], [2.27, 8.99, 1.962], [6.836, 6.732, 3.295], [8.333, 0.615, 8.801], [1.347, 5.263, 8.604], [2.633, 4.056, 2.997], [8.472, 1.716, 1.872], [9.494, 6.374, 3.052], [6.682, 6.694, 0.849], [0.594, 4.283, 1.143], [6.669, 9.362, 0.483], [3.132, 0.019, 4.101], [10.116, 3.218, 3.631], [4.497, 3.891, 8.035], [9.027, 3.116, 9.343]], "Si": [[9.901, 8.213, 6.486], [4.181, 6.545, 5.929]]}}, "run_times": ["melt and quench on the learned potential PET-MAD-S 1.6 (with VASP's single points, to correct its pressure), 6 runs (97 to 102 atoms): 5,047 to 8,960 s each on 4 vCPUs (AMD EPYC, Intel Xeon).", "r²SCAN+rVV10 relaxation in VASP, 6 runs (97 to 102 atoms): 198 to 331 s each on 16 vCPUs (AMD EPYC, Intel Xeon).", "r²SCAN response to a field in VASP, 4 runs (97 to 102 atoms): 480 to 794 s each on 16 vCPUs (AMD EPYC, Intel Xeon).", "r²SCAN+rVV10 force constants in VASP, 4 runs (97 to 102 atoms): 273 to 599 s each on 16 vCPUs (AMD EPYC, Intel Xeon).", "r²SCAN+rVV10 elastic constants in VASP, 6 runs (97 to 102 atoms): 504 to 817 s each on 16 vCPUs (AMD EPYC, Intel Xeon).", "HSE06 levels in VASP, 4 runs (97 to 102 atoms): 71 to 118 s each on 16 vCPUs (AMD EPYC, Intel Xeon).", "r²SCAN optical spectrum in VASP, 4 runs (97 to 102 atoms): 340 to 573 s each on 16 vCPUs (AMD EPYC, Intel Xeon)."]}